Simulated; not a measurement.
{"formula": "RbCdPdF6", "space_group": "Imma", "property": "Bader charges", "method": {"name": "r²SCAN, with Bader's analysis of the density", "program": "our DFT code", "known_error": "In our tests on over 100 crystals, our DFT code's and VASP's mean charges of an element differed by 0.01 e in the median, and by about 0.3 e at most, in perchlorates, where our DFT code's match a calculation with all the electrons."}, "notes": ["Sites are numbered by element in the order of the structure's list, and are given only where an element's atoms differ by 0.05 e or more.", "A Bader charge is not an oxidation state: in a salt it's usually smaller, and in an alloy it also counts how the atoms share the space.", "Our own script averages the atoms' charges, and gives any maximum of the density on a bond between two like atoms of a non-metal or metalloid to those atoms.", "The remaining notes are on the crystal's structure and ground state.", "r²SCAN can choose the wrong magnetic order, or give one to a crystal that really has none."], "caution": "The crystal's structure or ground state is in some doubt; see the notes after the results.", "structure": {"cell": {"a": 7.278, "b": 7.762, "c": 10.21}, "sites": [["Rb", "4e", 0, 0.25, 0.6518], ["Cd", "4c", 0.25, 0.25, 0.25], ["Pd", "4a", 0, 0, 0], ["F", "4e", 0, 0.25, 0.0879], ["F", "4e", 0, 0.25, 0.3636], ["F", "16j", 0.1896, 0.0269, 0.8661]], "relaxed_in": "r²SCAN", "starting_structure": "a calculated one from the Alexandria database"}, "values": {"mean_charges_e": {"Rb": 0.93, "Cd": 1.53, "Pd": 1.59, "F": -0.68}, "charges_of_unlike_sites_e": {"F1": -0.68, "F2": -0.75, "F3": -0.65}, "mean_basin_volumes_Å3": {"Rb": 26.7, "Cd": 14.5, "Pd": 12.8, "F": 14.8}}, "ground_state": {"method": "r²SCAN", "program": "our DFT code", "energy_above_hull_meV_per_atom": 48, "magnetic_order": "antiferromagnetic"}, "notes_on_the_results": {"notes": ["The remaining notes are on the crystal's structure and ground state.", "Without a U, the gap in r²SCAN of a compound with moments on an open d shell can be several times too narrow."]}, "run_times": {"this_property": ["Our DFT code, r²SCAN single point with Bader charges (36 atoms, 72 k-points, spin-polarised): 65 s on 16 vCPUs (Intel Xeon)."]}}